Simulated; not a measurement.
{"formula": "K2TlVCl6", "space_group": "P-1", "property": "orbital make-up of the electronic states", "method": {"name": "r²SCAN+U+rVV10 (U = 1 eV on V), with Löwdin's projections of the states", "program": "our DFT code", "known_error": "In our tests on eleven compounds of Cr to Ni, VASP's U, which acts on other orbitals than our DFT code's, gave the d states 1 to 9 points more of the valence edge, in one made the lowest empty state another band's, and moved the d states' centre up by up to 0.4 eV and the anion's p down by up to 0.6 in the five where those were compared, while another choice of orbitals often changes a share by 10 to 60% of itself."}, "notes": ["Our DFT code projects the states on free atoms' orbitals, made orthogonal by Löwdin's method, and our own script averages over energy, so counts and shares are approximate.", "A shell's centre is the mean energy of the middle 80% of its filled states, over all its element's atoms, and its marks are the means around their 10% and 90% points. Its count includes its share of the bonds, so a formally empty shell has one too.", "Energies are from the valence-band top, and states are counted down to −17 eV. A shell may have gaps between its marks, so its centre is a mean and needn't be a level. Weight in a distant band can pull a mark far out, and the centre too.", "The U lowers the filled states of the shell that it acts on and raises the empty ones, so these figures depend on its size.", "The shares of the highest filled and the lowest empty state are means over any states that are degenerate with them. Those within 0.3 eV can differ, since a flatter band nearby can outweigh that state.", "The rest of the states lies in shells that aren't named, such as most elements' outer s, or in no orbital, as between the atoms. Most metals' empty p shells aren't projected on, so their neighbours' counts and shares take in part of that weight.", "These states are calculated without spin–orbit coupling, which would split Tl 6p.", "The remaining notes are on the crystal's structure and ground state.", "In our tests on five chlorides and bromides, the gap in r²SCAN with a U was up to 1.5 eV too narrow.", "r²SCAN+U+rVV10 can choose the wrong magnetic order, or give one to a crystal that really has none.", "With a U, an order of the d orbitals can distort a crystal far more than it really does."], "caution": "The crystal's structure or ground state is in some doubt; see the notes after the results.", "values": {"filled_shells": {"K 3p": {"electrons_per_atom": 6.0, "centre_eV": -12.34, "lower_mark_eV": -12.4, "upper_mark_eV": -12.3}, "Tl 6s": {"electrons_per_atom": 1.9, "centre_eV": -3.24, "lower_mark_eV": -5.0, "upper_mark_eV": -0.5}, "Tl 6p": {"electrons_per_atom": 0.8, "centre_eV": null, "lower_mark_eV": null, "upper_mark_eV": -1.6}, "V 3d": {"electrons_per_atom": 3.4, "centre_eV": -1.82, "lower_mark_eV": -4.6, "upper_mark_eV": -0.1}, "Cl 3p": {"electrons_per_atom": 5.6, "centre_eV": -2.23, "lower_mark_eV": -3.6, "upper_mark_eV": -1.1}}, "shares_within_0.3_eV_of_the_valence_band_top_percent": {"V 3d": 64, "Cl 3p": 31, "Tl 6s": 3, "Tl 6p": 1, "the rest": 2}, "shares_within_0.3_eV_of_the_conduction_band_bottom_percent": {"V 3d": 85, "Cl 3p": 12, "Tl 6p": 1, "the rest": 2}, "shares_of_the_highest_filled_state_percent": {"V 3d": 52, "Cl 3p": 36, "Tl 6s": 10, "the rest": 2}, "shares_of_the_lowest_empty_state_percent": {"V 3d": 87, "Cl 3p": 9, "Tl 6p": 2, "the rest": 2}}, "structure": {"cell": {"a": 6.921, "b": 7.2, "c": 7.382, "alpha": 64.72, "beta": 64.28, "gamma": 64.22}, "sites": [["K", "2i", 0.263, 0.2535, 0.2711], ["Tl", "1a", 0, 0, 0], ["V", "1h", 0.5, 0.5, 0.5], ["Cl", "2i", 0.1846, 0.3681, 0.672], ["Cl", "2i", 0.2766, 0.8136, 0.6232], ["Cl", "2i", 0.3929, 0.686, 0.1833]], "relaxed_in": "r²SCAN+U+rVV10 (U = 1 eV on V)", "starting_structure": "a calculated one from the Alexandria database"}, "ground_state": {"method": "r²SCAN+U+rVV10", "program": "our DFT code", "energy_above_hull_meV_per_atom": 43, "magnetic_order": "antiferromagnetic", "kind_of_order_is_decided_in_this_method": false}, "notes_on_the_results": {"notes": ["Part of Tl 6p lies far down, among the s bands, which pull its lower mark down to −14.6 eV, and can pull its centre too, which comes out at −5.51 eV, so neither is given as a value.", "The highest energy at which K 3p holds most of the states is −12.27 eV, and the next band begins 2.35 eV above that.", "The remaining notes are on the crystal's structure and ground state.", "The crystal's relaxation began in space group R-3 with 10 atoms in the primitive cell, and didn't keep that symmetry.", "The magnetic order is undecided, since the lowest states are too close to rank with confidence.", "The gap depends on the order: in r²SCAN+U+rVV10 and on the same k-points, another state, with a net moment of 2.0 μB per formula unit, has a gap that is 0.15 eV narrower.", "The electrons with a U may settle in several states, and this is the lowest that a search found in this cell."]}, "run_times": {"this_property": ["Our DFT code, r²SCAN+U+rVV10 single point with density of states (20 atoms, 48 k-points, 405-point k-mesh for the density of states, spin-polarised): 70 s on 16 vCPUs (AMD EPYC)."]}}